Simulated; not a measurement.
{"formula": "MgZn2(AsO4)2", "space_group": "P2_1/c", "property": "point defect", "of": {"defect": "F on O's site", "site": ["O", "4e", 0.2753, 0.6365, 0.4595]}, "method": {"name": "HSE06 supercell at one k-point, with the atoms held where r²SCAN left them after a search in PBEsol, and corrected for its size", "program": "VASP 6.6.1, with our DFT code for the band gap and the permittivities, and pydefect 0.10.1 for the correction"}, "notes": ["Only the nearest neighbours are listed, so longer bonds may be left out.", "The remaining notes are on the crystal's structure and ground state.", "The gap in r²SCAN is typically 20 to 30% too narrow, by our tests."], "caution": "Some of these results are doubtful; see the notes after them.", "structure": {"cell": {"a": 5.296, "b": 8.401, "c": 8.871, "beta": 119.76}, "sites": [["Mg", "2a", 0, 0, 0], ["Zn", "4e", 0.0175, 0.1388, 0.6127], ["As", "4e", 0.3536, 0.6939, 0.3062], ["O", "4e", 0.1762, 0.6278, 0.7436], ["O", "4e", 0.2132, 0.5668, 0.1357], ["O", "4e", 0.2753, 0.6365, 0.4595], ["O", "4e", 0.2847, 0.1982, 0.1155]], "relaxed_in": "r²SCAN", "starting_structure": "a calculated one from the Materials Project"}, "values": {"host_band_gap_eV": 4.89, "stable_charges": [1, -1], "transition_levels": [{"charges": "+1/-1", "above_valence_band_eV": 3.6, "below_conduction_band_eV": 1.29}]}, "ground_state": {"method": "r²SCAN", "program": "our DFT code", "energy_above_hull_meV_per_atom": 0, "magnetic_order": "none"}, "notes_on_the_results": {"notes": ["Charges from +1 to −1 were calculated, in a supercell of 78 atoms whose images lie 9.9 Å apart. There, at one mean-value k-point, away from Γ, VASP relaxed 14 defect structures with PBEsol, and then, with r²SCAN, the best at each charge that the defect held. A relaxation stops, often at its first step in the second functional, once it is predicted to gain under 4 meV more in the first or 8 meV in the second, and that gain is counted. One that runs out of steps may have up to 50 meV left. The size correction (after Kumagai and Oba) uses a static permittivity of 6.4 to 8.3 by axis. Of three sites it is on the one that is lowest at a charge of +1, by 0.29 and 0.41 eV in PBEsol. Its other charges were started only there, and on another site its levels may differ. Of the four sites that O has, only three were calculated.", "VASP then ran HSE06 on three of the defect's structures and on the perfect cell, with the atoms held. Those are the states that were stable in r²SCAN or might become so, and the hybrid hasn't tested any other charge. The valence-band top is the perfect cell's highest level, moved by r²SCAN's step from its k-point to the true top, and the gap of 4.9 eV is HSE06's by our DFT code.", "As the Fermi level rises through the gap, the defect's charge goes from +1 to −1. (+1/−1) lies 3.60 eV above the valence-band top and 1.29 eV below the conduction-band bottom. It takes more than one electron at once (negative U), and there the charge 0 lies 0.33 eV higher.", "Counting from the valence-band top, the study from r²SCAN's energies, in the same gap, has (+1/−1) at 3.49 eV.", "At a charge of +1, it has 1 As at 1.81 Å and 1 Mg at 2.16 Å, where O had 1 As at 1.68 Å and 1 Mg at 2.02 Å. At a charge of −1, it has 1 Mg at 2.03 Å, 1 As at 2.28 Å and 1 O at 2.35 Å, where O had 1 As at 1.68 Å and 1 Mg at 2.02 Å (of which 1 As is now 2.57 Å away), and lies 1.1 Å off the site.", "HSE06 often makes so wide a gap too narrow, by a few tenths of an eV or, in the widest, by over 2 eV, so levels may lie further from one edge or both than is given, and one just inside the true gap may be missed."], "on_the_method": {"known_error": "Twenty donors' levels were 0.13 eV from measured ones on average, but the eight deeper than 0.1 eV were 0.3 off and the worst 1.2."}}, "run_times": {"this_property": ["Our DFT code, r²SCAN single point (26 atoms, 36 k-points): 28 s on 4 vCPUs (Intel Xeon).", "Our DFT code, HSE06 single point with band energies (26 atoms, 20 k-points, bands at 4 k-points): 2.4 min on 16 vCPUs (Intel Xeon).", "Our DFT code, r²SCAN single point with band energies (26 atoms, 60 k-points, bands at 4 k-points): 6 s on 16 vCPUs (AMD EPYC).", "Our DFT code, r²SCAN DFPT Γ-point phonons, permittivity and Born charges with their ground state (26 atoms, 36 k-points, further k-points of its own for the field's response): 1.9 min on 16 vCPUs (Intel Xeon).", "pydefect, finite-size charge corrections, 15 runs: 2 to 3 s each on 4 vCPUs (AMD EPYC), summing to 38 s.", "Its runs, timed or not, include those on the perfect crystal, and the semilocal search for the defect's structures."]}}